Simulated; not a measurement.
{"formula": "TiV2N", "space_group": "P4/nmm", "property": "orbital make-up of the electronic states", "method": {"name": "r²SCAN, with Löwdin's projections of the states", "program": "our DFT code", "known_error": "In our tests on 61 crystals, our DFT code and VASP agreed within 0.05 eV on a centre and 1 point on a share nine times in ten, but another choice of orbitals often changes a share by 10 to 60% of itself, and typically moves a centre by 0.1 eV, or by 0.3 for an early metal's d and 0.7 for a metal's p."}, "notes": ["Our DFT code projects the states on free atoms' orbitals, made orthogonal by Löwdin's method, and our own script averages over energy, so counts and shares are approximate.", "A shell's centre is the mean energy of the middle 80% of its filled states, over all its element's atoms, and its marks are the means around their 10% and 90% points. Its count includes its share of the bonds, so a formally empty shell has one too.", "What a shell has below the lowest energy that is counted, as in the 2s bands of N, O and F, is left out, so its count can be short.", "Energies are from the Fermi level, and states are counted down to −12 eV. A shell may have gaps between its marks, so its centre is a mean and needn't be a level. Weight in a distant band can pull a mark far out, and the centre too.", "Densities of states are of both spins, and are converged to about 5%, except beside narrow peaks and in dips. Those at the Fermi level are averaged over about 0.1 eV, so beside a steep edge they take in its tail.", "The rest of the states lies in shells that aren't named, such as most elements' outer s, or in no orbital, as between the atoms. Most metals' empty p shells aren't projected on, so their neighbours' counts and shares take in part of that weight.", "The remaining notes are on the crystal's structure and ground state.", "r²SCAN can give a metal moments that are too large, or that the real one lacks, and can choose the wrong order."], "caution": "The crystal's structure or ground state is in some doubt; see the notes after the results.", "structure": {"origin_choice": 2, "cell": {"a": 3.015, "c": 10.33}, "sites": [["Ti", "2c", 0.25, 0.25, 0.0977], ["V", "2c", 0.25, 0.25, 0.4285], ["V", "2c", 0.25, 0.25, 0.708], ["N", "2c", 0.25, 0.25, 0.8987]], "relaxed_in": "r²SCAN", "starting_structure": "a calculated one from the Alexandria database"}, "values": {"filled_shells": {"Ti 3d": {"electrons_per_atom": 2.6, "centre_eV": -3.29, "lower_mark_eV": -6.4, "upper_mark_eV": -0.4}, "V 3d": {"electrons_per_atom": 3.9, "centre_eV": -1.62, "lower_mark_eV": -3.3, "upper_mark_eV": -0.4}, "N 2p": {"electrons_per_atom": 4.2, "centre_eV": -5.57, "lower_mark_eV": -6.9, "upper_mark_eV": -3.9}}, "states_at_the_fermi_level_per_eV_per_atom": 0.62, "mean_states_per_eV_per_atom_in_ranges_from_the_fermi_level": {"−1.5 to 0 eV": 0.88, "−0.3 to 0 eV": 0.66, "0 to 0.3 eV": 0.53, "0 to 1.5 eV": 0.71}, "shares_at_the_fermi_level_percent": {"V 3d": 64, "Ti 3d": 23, "N 2p": 3, "the rest": 10}, "states_at_the_fermi_level_per_eV_per_atom_of_its_element": {"Ti 3d": 0.57, "V 3d": 0.79, "N 2p": 0.067}}, "ground_state": {"method": "r²SCAN", "program": "our DFT code", "energy_above_hull_meV_per_atom": 5, "magnetic_order": "antiferromagnetic"}, "notes_on_the_results": {"notes": ["Within 1.5 eV of the Fermi level the density of states, per eV and atom and averaged over about 0.1 eV, is highest (1.26) at −1.35 eV. It stays above half of that from −2.28 to −0.03 eV, which reaches beyond those 1.5 eV. Within 1.5 eV of the Fermi level it is lowest (0.50) at +0.15 eV.", "The remaining notes are on the crystal's structure and ground state.", "In its magnetic order, a distortion strains the crystal by up to 0.3%, which is averaged out in the structure that is given."]}, "run_times": {"this_property": ["Our DFT code, r²SCAN single point with density of states (16 atoms, 288 k-points, 1,680-point k-mesh for the density of states, spin-polarised): 61 s on 16 vCPUs (AMD EPYC)."]}}